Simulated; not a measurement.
{"formula": "DyCuSn", "space_group": "P6_3mc", "property": "vacancy", "of": {"defect": "Sn vacancy", "ends_as": "Cu on Sn's site beside a vacancy of Cu", "charge": 0}, "method": {"name": "r²SCAN supercell, relaxed in a fixed cell", "program": "our DFT code", "known_error": "In 25 pure metals the vacancy's energy was 0.3 eV from the measured one on average and up to 1.1 eV off; no alloy or metallic compound was checked, and of magnetic compounds only two oxides, whose O vacancies were 0.3 and 0.9 eV too high."}, "notes": ["It is in a supercell of 48 atoms that repeats every 10.7 Å.", "The 4f electrons of Dy are held in the core, so their moments are left out, and their number can't change beside a vacancy.", "In the compound the chemical potential of Sn is at most its element's, and wherever it is lower, the vacancy costs less by as much.", "The values leave out spin–orbit coupling.", "The remaining notes are on the crystal's structure and ground state.", "Dy is calculated as trivalent, with its 4f electrons held in the core, so their moment and levels are left out. Its PAW file is pslibrary's, regenerated with an added f projector that was set by agreement with VASP.", "The ground state's values with spin–orbit coupling are our DFT code's without it, plus the changes that VASP finds in r²SCAN, since our DFT code can't add it with our PAW files that hold 4f electrons in the core."], "caution": "Some of these results are doubtful; see the notes after them.", "structure": {"cell": {"a": 4.503, "c": 7.277}, "sites": [["Dy", "2a", 0, 0, 0], ["Cu", "2b", "1/3", "2/3", 0.1739], ["Sn", "2b", "1/3", "2/3", 0.7693]], "relaxed_in": "r²SCAN", "starting_structure": "a calculated one from the Materials Project"}, "values": {"formation_energy_with_its_atom_put_in_its_element_eV": 2.78, "the_same_with_no_atom_moved_eV": 3.98, "element_as": "grey Sn (space group Fd-3m)", "change_of_net_moment_without_4f_moments_muB": 0.0}, "ground_state": {"method": "r²SCAN", "program": "our DFT code", "energy_above_hull_meV_per_atom": 0, "magnetic_order_without_4f_moments": "none"}, "notes_on_the_results": {"notes": ["Relaxing moves the nearest atoms: 4 Cu by 0.13 to 2.72 Å inwards; 3 Dy by 0.22 Å inwards. That counts only the distance from the site, and the whole move is up to 3.17 Å. One Cu atom moves into the empty site and leaves its own, so the defect is an antisite beside a vacancy of Cu. The distances that shorten by 0.4 Å or more, to under 3.6 Å, are 3 Cu–Dy from 5.55 to 3.02 Å and 3 Cu–Cu from 4.47 to 2.53 Å.", "The defect shifts the Fermi level of so small a cell, so the energy can lie 0.5 eV above a lone defect's.", "The final run's finer k-points lowered the vacancy's energy by 0.13 eV, which is included. A learned potential (PET-OMat) gave DFT its first guess, and found no other low minimum by pushing the atoms around this vacancy. The potential also relaxed nearby atoms of other elements into the empty site. Only its lowest result was a further starting structure for DFT, with one Cu moved in from 2.9 Å away. That led to the lowest form. A form with the site still empty could persist behind a barrier, which wasn't calculated. Such a search can miss a still lower form. Also relaxed: the same site from its first guess, 0.96 eV higher (its largest move is Cu's 0.33 Å)."]}, "run_times": {"this_property": ["The learned potential PET-OMat, relaxations of a supercell with a vacancy (47 atoms, 1 defect position): 40 s on 16 vCPUs (AMD EPYC).", "Our DFT code, r²SCAN relaxation in a fixed cell, 4 runs (47 atoms, 16 k-points, 5 steps): from 29 s to 1.8 min (spin-polarised) on 16 vCPUs, summing to 4.1 min.", "Our DFT code, r²SCAN single point, 8 runs: from 45 s (47 atoms, 16 k-points, spin-polarised) to 11 min (47 atoms, 144 k-points, spin-polarised) on 16 vCPUs, summing to 21 min.", "Our DFT code, r²SCAN single point (6 atoms, 128 k-points): 5 s on 4 vCPUs (AMD EPYC).", "Our DFT code, r²SCAN relaxation in a fixed cell, 2 runs (16 k-points): 47 s (48 atoms, 4 steps) and 52 s (47 atoms, 5 steps) on 16 vCPUs (Intel Xeon).", "Our DFT code, r²SCAN single point, 4 runs (47 atoms): from 3.0 min (16 k-points, spin-polarised) to 11 min (144 k-points) on 16 vCPUs (Intel Xeon), summing to 21 min.", "Together these used 13 vCPU-hours.", "Its runs, timed or not, include those on the perfect crystal, but not any shared ones behind its element's energy.", "Besides those, the learned potential PET-OMat, relaxations with an atom of another element moved into the empty site: 6 min on 16 vCPUs (AMD EPYC), for 64 vacancies at once."]}}